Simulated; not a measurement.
{"series": "Exchange of NMe2 in M(NMe2)4 with H2O, in the gas", "what_changes": "the central atom, M", "about": "These values are gathered from the members' own records, and the series may have further members that aren't given here. A pair of members is compared in the methods that have both. The methods disagree on it if two put it in opposite orders, each by more than any stated margin, and it's otherwise too close to tell if one is within that margin. Signs are counted likewise. A percentage is null where the mean size is within the margin. Agreement between methods doesn't show that they're right.", "quantities": [{"quantity": "the reaction's enthalpy at 298 K, in kJ/mol", "methods_and_checks": ["Single points, in Gaussian bases, on PBE0-D3(BJ) structures, with shared vibrational and spin–orbit terms. CCSD(T) is in a triple-zeta basis, with MP2's correction to quadruple zeta. A member may never have been made. The check that follows covers only the members that are marked as within it. On 30 measured exchange enthalpies (nearly all the mean, per ligand, of replacing all of a centre's halides, methyls or hydrides with HF or water), ωB97M-V is off by a mean of 5 kJ/mol (11%), and passes the marks that were set beforehand."], "members": [{"member": "Ti(NMe2)4", "ωB97M-V": -52.5, "PBE0-D3(BJ)": -47.5, "r²SCAN-D4": -52.8, "ωB97M(2)": -49.3, "CCSD(T)": -43.9}, {"member": "Zr(NMe2)4", "ωB97M-V": -64.1, "PBE0-D3(BJ)": -56.8, "r²SCAN-D4": -61.2, "ωB97M(2)": -61.7, "CCSD(T)": -57.0}, {"member": "Hf(NMe2)4", "ωB97M-V": -61.1, "PBE0-D3(BJ)": -56.0, "r²SCAN-D4": -61.9, "ωB97M(2)": -57.4, "CCSD(T)": -59.3}, {"member": "V(NMe2)4", "ωB97M-V": -28.3, "PBE0-D3(BJ)": -24.4, "r²SCAN-D4": -28.1, "ωB97M(2)": -22.6}, {"member": "Mo(NMe2)4", "ωB97M-V": -7.4, "PBE0-D3(BJ)": -0.6, "r²SCAN-D4": -5.4, "ωB97M(2)": -2.9, "CCSD(T)": 2.8}, {"member": "Si(NMe2)4", "ωB97M-V": -39.9, "PBE0-D3(BJ)": -38.4, "r²SCAN-D4": -44.9, "ωB97M(2)": -40.3, "CCSD(T)": -40.0}, {"member": "Ge(NMe2)4", "ωB97M-V": -20.4, "PBE0-D3(BJ)": -20.8, "r²SCAN-D4": -26.1, "ωB97M(2)": -20.9, "CCSD(T)": -17.5}, {"member": "Sn(NMe2)4", "ωB97M-V": -23.6, "PBE0-D3(BJ)": -23.0, "r²SCAN-D4": -29.4, "ωB97M(2)": -24.0, "CCSD(T)": -19.2}], "agreement": {"margin": 4.0, "all methods": {"on_each_member's_sign": {"agree": 7, "disagree": 0, "too_close_to_tell": 1}, "on_each_pair's_order": {"agree": 23, "disagree": 0, "too_close_to_tell": 5}}, "PBE0-D3(BJ) against ωB97M-V": {"on_each_member's_sign": {"agree": 7, "disagree": 0, "too_close_to_tell": 1}, "on_each_pair's_order": {"agree": 24, "disagree": 0, "too_close_to_tell": 4}, "mean_difference": 3.73, "mean_absolute_difference_as_percent_of_the_mean_size": 10.3, "mean_absolute_difference_in_changes_between_members_as_percent_of_their_mean_size": 13.9}, "r²SCAN-D4 against ωB97M-V": {"on_each_member's_sign": {"agree": 8, "disagree": 0}, "on_each_pair's_order": {"agree": 24, "disagree": 0, "too_close_to_tell": 4}, "mean_difference": -1.56, "mean_absolute_difference_as_percent_of_the_mean_size": 7.6, "mean_absolute_difference_in_changes_between_members_as_percent_of_their_mean_size": 16.5}, "ωB97M(2) against ωB97M-V": {"on_each_member's_sign": {"agree": 7, "disagree": 0, "too_close_to_tell": 1}, "on_each_pair's_order": {"agree": 24, "disagree": 0, "too_close_to_tell": 4}, "mean_difference": 2.27, "mean_absolute_difference_as_percent_of_the_mean_size": 7.0, "mean_absolute_difference_in_changes_between_members_as_percent_of_their_mean_size": 11.6}, "CCSD(T) against ωB97M-V": {"on_each_member's_sign": {"agree": 6, "disagree": 0, "too_close_to_tell": 1}, "on_each_pair's_order": {"agree": 18, "disagree": 0, "too_close_to_tell": 3}, "mean_difference": 4.99, "mean_absolute_difference_as_percent_of_the_mean_size": 13.0, "mean_absolute_difference_in_changes_between_members_as_percent_of_their_mean_size": 17.4}}}, {"quantity": "the saddle point's enthalpy over the separate reactants at 298 K, in kJ/mol", "methods_and_checks": ["Single points, in Gaussian bases, on PBE0-D3(BJ) structures, with shared vibrational and spin–orbit terms. CCSD(T) is in a triple-zeta basis, with MP2's correction to quadruple zeta. A member may never have been made. The check that follows covers only the members that are marked as within it. A check on 9 measured activation energies (of β-hydride elimination from alkyls of B, Al and Ga, and of the decay of SiH4, Si2H6 and GeH4) missed its marks, as only 5 gave a saddle in PBE0. With ωB97M-V added for such saddles, 9 of the same cases give one, and ωB97M-V is off by a mean of 10 kJ/mol (6.3%), and most on Si2H6, whose saddle lies under its products. Its changes between like molecules are 83% off, and too few are clear for a verdict. Any complex of the two reactants isn't calculated here. Where a Lewis acid meets a base such as NH3 or H2O, the barrier from their complex can be higher by 100 kJ/mol or more."], "members": [{"member": "Ti(NMe2)4", "ωB97M-V": 4.4, "PBE0-D3(BJ)": -0.7, "r²SCAN-D4": -7.1, "ωB97M(2)": 1.4, "CCSD(T)": 1.0}, {"member": "Zr(NMe2)4", "note": "The saddle lies below the separate reactants, which first bind to each other.", "ωB97M-V": -29.7, "PBE0-D3(BJ)": -31.8, "r²SCAN-D4": -34.9, "ωB97M(2)": -28.1, "CCSD(T)": -29.3}, {"member": "Hf(NMe2)4", "note": "The saddle lies below the separate reactants, which first bind to each other.", "ωB97M-V": -26.7, "PBE0-D3(BJ)": -28.4, "r²SCAN-D4": -33.2, "ωB97M(2)": -25.9, "CCSD(T)": -26.6}, {"member": "V(NMe2)4", "ωB97M-V": 17.0, "PBE0-D3(BJ)": 15.2, "r²SCAN-D4": 6.8, "ωB97M(2)": 10.9}, {"member": "Mo(NMe2)4", "ωB97M-V": 7.0, "PBE0-D3(BJ)": 8.9, "r²SCAN-D4": 0.7, "ωB97M(2)": 4.6, "CCSD(T)": 4.5}, {"member": "Si(NMe2)4", "ωB97M-V": 100.0, "PBE0-D3(BJ)": 96.3, "r²SCAN-D4": 88.4, "ωB97M(2)": 101.0, "CCSD(T)": 102.3}, {"member": "Ge(NMe2)4", "ωB97M-V": 69.3, "PBE0-D3(BJ)": 63.4, "r²SCAN-D4": 54.5, "ωB97M(2)": 70.5, "CCSD(T)": 75.0}, {"member": "Sn(NMe2)4", "note": "The saddle lies below the separate reactants, which first bind to each other.", "ωB97M-V": -3.8, "PBE0-D3(BJ)": -9.9, "r²SCAN-D4": -20.3, "ωB97M(2)": -2.0, "CCSD(T)": 0.7}], "agreement": {"margin": 4.0, "all methods": {"on_each_member's_sign": {"agree": 5, "disagree": 1, "too_close_to_tell": 2}, "on_each_pair's_order": {"agree": 24, "disagree": 0, "too_close_to_tell": 4}}, "PBE0-D3(BJ) against ωB97M-V": {"on_each_member's_sign": {"agree": 6, "disagree": 0, "too_close_to_tell": 2}, "on_each_pair's_order": {"agree": 26, "disagree": 0, "too_close_to_tell": 2}, "mean_difference": -3.06, "mean_absolute_difference_as_percent_of_the_mean_size": 11.0, "mean_absolute_difference_in_changes_between_members_as_percent_of_their_mean_size": 6.1}, "r²SCAN-D4 against ωB97M-V": {"on_each_member's_sign": {"agree": 5, "disagree": 1, "too_close_to_tell": 2}, "on_each_pair's_order": {"agree": 26, "disagree": 0, "too_close_to_tell": 2}, "mean_difference": -10.3, "mean_absolute_difference_as_percent_of_the_mean_size": 32.0, "mean_absolute_difference_in_changes_between_members_as_percent_of_their_mean_size": 9.5}, "ωB97M(2) against ωB97M-V": {"on_each_member's_sign": {"agree": 6, "disagree": 0, "too_close_to_tell": 2}, "on_each_pair's_order": {"agree": 25, "disagree": 0, "too_close_to_tell": 3}, "mean_difference": -0.637, "mean_absolute_difference_as_percent_of_the_mean_size": 6.9, "mean_absolute_difference_in_changes_between_members_as_percent_of_their_mean_size": 6.1}, "CCSD(T) against ωB97M-V": {"on_each_member's_sign": {"agree": 5, "disagree": 0, "too_close_to_tell": 2}, "on_each_pair's_order": {"agree": 17, "disagree": 0, "too_close_to_tell": 4}, "mean_difference": 1.01, "mean_absolute_difference_as_percent_of_the_mean_size": 7.8, "mean_absolute_difference_in_changes_between_members_as_percent_of_their_mean_size": 7.3}}}]}